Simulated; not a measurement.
{"formula": "La2Cu4AlGe3", "space_group": "P-4m2", "property": "optical response and colour of a metal", "method": {"name": "r²SCAN", "program": "dft", "known_error": "In our tests on 21 metals, its reflectance near 633 nm missed the measured one by 4 percentage points in the median, but by 19 to 28 in copper, TiN and AuAl₂, and in an earlier test by 38 in VN."}, "notes": ["The spectrum is that of independent particles, without local fields or spin–orbit coupling. The free electrons' damping isn't calculated, but taken as 0.1 eV. The transitions between bands are smeared by 0.1 eV, and their lifetimes, which would smooth peaks and dips, are left out.", "A reflectance is a flat surface's at normal incidence, and the colour is that of its mirror reflection in daylight. They and ε are means over polarisations. The film is free-standing and has that mean ε, and the sunlight is AM1.5G. The sphere is far smaller than the wavelength, and a value for a range is a mean over photon energy. The dip is the lowest clear local minimum from 390 to 750 nm, and its place is only rough.", "r²SCAN puts the filled d bands of Cu too high, so any transitions from them begin too low, in a true metal by some tenths of an eV. r²SCAN misplaces the f levels of La, so the transitions from or to them are unreliable.", "The lowest plasmon is taken as the first energy at which ε₁ rises through zero with an ε₂ under 2, or under 5 if that zero is sharp. The strongest peak of energy loss can lie far higher. Over 8 eV ε₁ often grazes zero, so the plasmon can be many eV wide, and another zero could have counted. Its energy hasn't been tested against measurement."], "values": {"unscreened_plasma_energy_of_free_electrons_eV": 4.49, "least_unscreened_plasma_energy_over_polarisations_eV": 3.53, "polarisation_of_plasmon_and_onset": "across c", "lowest_plasmon_eV": 14.64, "interband_onset_eV": null, "reflectance_percent": {"450 nm": 47, "550 nm": 50, "633 nm": 48, "650 nm": 48}, "permittivity_at_633_nm": {"ε1": 3.5, "ε2": 17}, "dip_in_reflectance": {"wavelength_nm": 400, "reflectance_percent": 45}, "interband_ε2": {"0.5 eV": 64, "0.75 eV": 31, "1 eV": 20, "1.25 eV": 14, "1.5 eV": 15, "2 eV": 17, "3 eV": 13, "5 eV": 8.7}, "colour_CIELAB": {"L*": 76, "a*": -1, "b*": 2, "C*": 2}, "sunlight_absorbed_by_an_opaque_piece_percent": 44, "daylight_through_a_10_nm_film_percent": 26, "width_of_hyperbolic_range_eV": 0.0, "absorption_of_a_small_sphere_in_water_um2_per_um3": {"400 to 700 nm": 16, "700 to 1350 nm": 7.7}, "mean_interband_ε2_from_800_to_2500_nm": 25}, "structure": {"cell": {"a": 4.196, "c": 10.261}, "sites": [["La", "2g", 0, 0.5, 0.242], ["Cu", "1a", 0, 0, 0], ["Cu", "1b", 0.5, 0.5, 0], ["Cu", "2g", 0, 0.5, 0.6321], ["Al", "1c", 0.5, 0.5, 0.5], ["Ge", "1d", 0, 0, 0.5], ["Ge", "2g", 0, 0.5, 0.8715]], "relaxed_in": "r²SCAN", "starting_structure": "a calculated one from the Alexandria database"}, "ground_state": {"method": "r²SCAN", "program": "dft", "energy_above_hull_meV_per_atom": 23, "magnetic_order": "none"}, "notes_on_the_results": {"notes": ["The free electrons' plasma energy is 4.49 eV (4.9 across c and 3.5 along c). The plasmon is given for light polarised across c, where the crystal conducts best. That polarisation's ε₁ first rises through zero at 1.39 eV, but with an ε₂ of 15 that is too damped to count as a plasmon. The lowest zero that is sharp, or has little loss, is the plasmon at 14.64 eV.", "Up to 8 eV, the mean ε₂ of the transitions between bands has a local peak of 18 at 2.1 eV. For light polarised across c, the ε₂ of the transitions between bands is already over 1 at 0.3 eV, the lowest energy that is looked at, so no onset is given. A clear window, in which it stays under 1 just above the plasmon, is looked for only where the plasmon lies under 5 eV.", "At 633 nm, depending on the polarisation, it reflects 49% across c and 46% along c, a contrast of 2 points by the unrounded values.", "The absorption of a small sphere of it in water has no strong, clear peak between 0.5 and 5 eV, but rises to 57 μm² per μm³ by 5 eV. The sphere's plasmon needs ε₁ near −3.5 and a small ε₂.", "From 2.18 eV to 3.08 eV, ε₁ is negative for one polarisation and positive for another, and that is the widest of several such stretches. But to count as hyperbolic it has to be larger in size than ε₂ in both, and no such range is 0.05 eV wide. Within that stretch it comes nearest at 2.72 eV, where ε is −1.1 + 14i across c and 2.2 + 13i along c."]}, "run_times": {"this_property": ["r²SCAN single point with independent-particle optics (10 atoms, 384 k-points, 192-point k-mesh for the optics, 151 bands, k·p interpolation between the k-points): 94 s on 4 vCPUs (AMD EPYC)."]}}